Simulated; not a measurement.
{"formula": "TaVNiPt", "space_group": "Pmmm", "property": "optical response and colour of a metal", "method": {"name": "r²SCAN", "program": "dft", "known_error": "In our tests on 21 metals, its reflectance near 633 nm missed the measured one by 4 percentage points in the median, but by 19 to 28 in copper, TiN and AuAl₂, and in an earlier test by 38 in VN."}, "notes": ["The spectrum is that of independent particles, without local fields or spin–orbit coupling. The free electrons' damping isn't calculated, but taken as 0.1 eV. The transitions between bands are smeared by 0.1 eV, and their lifetimes, which would smooth peaks and dips, are left out.", "A reflectance is a flat surface's at normal incidence, and the colour is that of its mirror reflection in daylight. They and ε are means over polarisations. The film is free-standing and has that mean ε, and the sunlight is AM1.5G. The sphere is far smaller than the wavelength, and a value for a range is a mean over photon energy.", "The lowest plasmon is taken as the first energy at which ε₁ rises through zero with an ε₂ under 2, or under 5 if that zero is sharp. The strongest peak of energy loss can lie far higher. Over 8 eV ε₁ often grazes zero, so the plasmon can be many eV wide, and another zero could have counted. Its energy hasn't been tested against measurement."], "structure": {"cell": {"a": 3.692, "b": 3.842, "c": 3.942}, "sites": [["Ta", "1a", 0, 0, 0], ["V", "1f", 0.5, 0.5, 0], ["Ni", "1d", 0.5, 0, 0.5], ["Pt", "1g", 0, 0.5, 0.5]], "relaxed_in": "r²SCAN", "starting_structure": "a calculated one from the Alexandria database"}, "values": {"unscreened_plasma_energy_of_free_electrons_eV": 5.63, "least_unscreened_plasma_energy_over_polarisations_eV": 5.55, "polarisation_of_plasmon_and_onset": "none, as they are those of the mean ε", "lowest_plasmon_eV": 15.22, "interband_onset_eV": null, "reflectance_percent": {"450 nm": 52, "550 nm": 60, "633 nm": 64, "650 nm": 64}, "permittivity_at_633_nm": {"ε1": -8.4, "ε2": 29}, "interband_ε2": {"0.5 eV": 44, "0.75 eV": 45, "1 eV": 42, "1.25 eV": 45, "1.5 eV": 35, "2 eV": 28, "3 eV": 17, "5 eV": 11}, "plasmonic_quality_−ε1/ε2_at_633_nm": 0.29, "colour_CIELAB": {"L*": 82, "a*": 1, "b*": 7, "C*": 7}, "sunlight_absorbed_by_an_opaque_piece_percent": 36, "daylight_through_a_10_nm_film_percent": 19, "width_of_hyperbolic_range_eV": 0.0, "absorption_of_a_small_sphere_in_water_um2_per_um3": {"400 to 700 nm": 13, "700 to 1350 nm": 3.9}, "mean_interband_ε2_from_800_to_2500_nm": 43}, "ground_state": {"method": "r²SCAN", "program": "dft", "energy_above_hull_meV_per_atom": 71, "magnetic_order": "none"}, "notes_on_the_results": {"notes": ["The free electrons' plasma energy is 5.63 eV (5.6 along a, 5.7 along b and 5.5 along c). The mean ε₁ first rises through zero at 2.84 eV, but with an ε₂ of 17 that is too damped to count as a plasmon. The lowest zero that is sharp, or has little loss, is the plasmon at 15.22 eV.", "The mean ε₂ of the transitions between bands is already over 1 at 0.3 eV, the lowest energy that is looked at, so no onset is given. A clear window, in which it stays under 1 just above the plasmon, is looked for only where the plasmon lies under 5 eV.", "At 633 nm, by axis, ε is −13 + 32i along a, −11 + 33i along b and −1.4 + 23i along c. Depending on the polarisation, it reflects 69% along a, 67% along b and 57% along c, a contrast of 12 points.", "The absorption of a small sphere of it in water has no strong, clear peak between 0.5 and 5 eV, but rises to 44 μm² per μm³ by 5 eV. The sphere's plasmon needs ε₁ near −3.5 and a small ε₂.", "From 3.18 eV to 4.54 eV, ε₁ is negative for one polarisation and positive for another, and that is the widest of several such stretches. But to count as hyperbolic it has to be larger in size than ε₂ in both, and no such range is 0.05 eV wide. Within that stretch it comes nearest at 3.37 eV, where ε is −2.3 + 20i along a, 2.0 + 18i along b and 0.54 + 16i along c."]}, "run_times": {"this_property": ["r²SCAN single point with independent-particle optics (4 atoms, 1,024 k-points, 71 bands, k·p interpolation between the k-points): 2.2 min on 4 vCPUs (Intel Xeon)."]}}